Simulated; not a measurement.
{"formula": "Si2H6Se", "space_group": "P4_32_12", "property": "electric field gradients and quadrupole couplings", "method": {"name": "r²SCAN+rVV10", "program": "dft", "known_error": "In our tests on 74 crystals, 83 quadrupole couplings of various elements lay typically 10% from the measured ones, and within 25% four times in five, though small ones can be far off."}, "notes": ["The gradients are for atoms at rest. Vzz is the tensor's principal value of largest size. A coupling is the size of eQVzz/h, for the isotope's tabulated quadrupole moment Q (Stone, IAEA, INDC(NDS)-0833, 2021). A site's number counts its element's sites in the structure's order.", "Our tests had no ²H.", "The remaining notes are on the crystal's structure and ground state.", "In a crystal of molecules, the gap in r²SCAN+rVV10 was typically 35 to 45% narrower than by G₀W₀ in our tests."], "structure": {"cell": {"a": 8.152, "c": 15.261}, "sites": [["Si", "8b", 0.0972, 0.2642, 0.1469], ["Si", "8b", 0.1607, 0.2751, 0.6607], ["H", "8b", 0.0305, 0.393, 0.6861], ["H", "8b", 0.0592, 0.756, 0.695], ["H", "8b", 0.1032, 0.1569, 0.8853], ["H", "8b", 0.0935, 0.1058, 0.662], ["H", "8b", 0.0843, 0.3847, 0.0747], ["H", "8b", 0.1827, 0.7319, 0.3245], ["Se", "8b", 0.1268, 0.7879, 0.9913]], "relaxed_in": "r²SCAN+rVV10", "starting_structure": "a calculated one from the Materials Project"}, "values": {"sites": {"Si1": {"Vzz_1e21_V_per_m2": 5.8, "asymmetry": 0.11}, "Si2": {"Vzz_1e21_V_per_m2": 5.46, "asymmetry": 0.1}, "H1": {"Vzz_1e21_V_per_m2": 1.39, "asymmetry": 0.01, "Vzz_axis": "towards a neighbouring Si", "isotope": "2H", "quadrupole_coupling_size_MHz": 0.096, "highest_NQR_line_MHz": 0.072}, "H2": {"Vzz_1e21_V_per_m2": 1.4, "asymmetry": 0.01, "Vzz_axis": "towards a neighbouring Si", "isotope": "2H", "quadrupole_coupling_size_MHz": 0.097, "highest_NQR_line_MHz": 0.073}, "H3": {"Vzz_1e21_V_per_m2": 1.41, "asymmetry": 0.01, "Vzz_axis": "towards a neighbouring Si", "isotope": "2H", "quadrupole_coupling_size_MHz": 0.098, "highest_NQR_line_MHz": 0.073}, "H4": {"Vzz_1e21_V_per_m2": 1.37, "asymmetry": 0.0, "Vzz_axis": "at right angles to c (towards a neighbouring Si)", "isotope": "2H", "quadrupole_coupling_size_MHz": 0.095, "highest_NQR_line_MHz": 0.071}, "H5": {"Vzz_1e21_V_per_m2": 1.4, "asymmetry": 0.0, "Vzz_axis": "towards a neighbouring Si", "isotope": "2H", "quadrupole_coupling_size_MHz": 0.097, "highest_NQR_line_MHz": 0.073}, "H6": {"Vzz_1e21_V_per_m2": 1.41, "asymmetry": 0.0, "Vzz_axis": "towards a neighbouring Si", "isotope": "2H", "quadrupole_coupling_size_MHz": 0.098, "highest_NQR_line_MHz": 0.073}, "Se": {"Vzz_1e21_V_per_m2": -30.4, "asymmetry": 0.43}}}, "ground_state": {"method": "r²SCAN+rVV10", "program": "dft", "energy_above_hull_meV_per_atom": 0, "magnetic_order": "none"}, "run_times": {"this_property": ["r²SCAN+rVV10 single point with electric field gradients (72 atoms, 75 k-points): 60 s on 16 vCPUs (Intel Xeon)."]}}